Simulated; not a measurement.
{"formula": "V6IrPd", "space_group": "Pm-3", "property": "orbital make-up of the electronic states", "method": {"name": "r²SCAN, with Löwdin's projections of the states", "program": "our DFT code", "known_error": "In our tests on 61 crystals, our DFT code and VASP agreed within 0.05 eV on a centre and 1 point on a share nine times in ten, but another choice of orbitals often changes a share by 10 to 60% of itself, and typically moves a centre by 0.1 eV, or by 0.3 for an early metal's d and 0.7 for a metal's p."}, "notes": ["Our DFT code projects the states on free atoms' orbitals, made orthogonal by Löwdin's method, and our own script averages over energy, so counts and shares are approximate.", "A shell's centre is the mean energy of the middle 80% of its filled states, over all its element's atoms, and its marks are the means around their 10% and 90% points. Its count includes its share of the bonds, so a formally empty shell has one too.", "Energies are from the Fermi level, and states are counted down to −12 eV, or −17 for V 3d. A shell may have gaps between its marks, so its centre is a mean and needn't be a level. Weight in a distant band can pull a mark far out, and the centre too.", "Densities of states are of both spins, and are converged to about 5%, except beside narrow peaks and in dips. Those at the Fermi level are averaged over about 0.1 eV, so beside a steep edge they take in its tail.", "The rest of the states lies in shells that aren't named, such as most elements' outer s, or in no orbital, as between the atoms. Most metals' empty p shells aren't projected on, so their neighbours' counts and shares take in part of that weight.", "These states are calculated without spin–orbit coupling, which would split Ir 5d."], "values": {"filled_shells": {"V 3d": {"electrons_per_atom": 3.9, "centre_eV": -1.88, "lower_mark_eV": -4.6, "upper_mark_eV": -0.5}, "Ir 5d": {"electrons_per_atom": 7.8, "centre_eV": -4.09, "lower_mark_eV": -5.1, "upper_mark_eV": -2.1}, "Pd 4d": {"electrons_per_atom": 9.0, "centre_eV": -4.67, "lower_mark_eV": -5.3, "upper_mark_eV": -3.0}}, "states_at_the_fermi_level_per_eV_per_atom": 1.06, "mean_states_per_eV_per_atom_in_ranges_from_the_fermi_level": {"−1.5 to 0 eV": 1.09, "−0.3 to 0 eV": 0.63, "0 to 0.3 eV": 1.34, "0 to 1.5 eV": 1.14}, "shares_at_the_fermi_level_percent": {"V 3d": 83, "Pd 4d": 7, "Ir 5d": 3, "the rest": 7}, "states_at_the_fermi_level_per_eV_per_atom_of_its_element": {"V 3d": 1.17, "Ir 5d": 0.25, "Pd 4d": 0.56}}, "structure": {"cell": {"a": 4.766}, "sites": [["V", "6f", 0.2478, 0, 0.5], ["Ir", "1a", 0, 0, 0], ["Pd", "1b", 0.5, 0.5, 0.5]], "relaxed_in": "r²SCAN", "starting_structure": "a calculated one from the Open Quantum Materials Database"}, "ground_state": {"method": "r²SCAN", "program": "our DFT code", "energy_above_hull_meV_per_atom": 14, "magnetic_order": "none"}, "notes_on_the_results": {"notes": ["Within 1.5 eV of the Fermi level the density of states, per eV and atom and averaged over about 0.1 eV, is highest (2.02) at the lower end of that range. Within 1.5 eV of the Fermi level it is lowest (0.51) at −0.25 eV."]}, "run_times": {"this_property": ["Our DFT code, r²SCAN single point with density of states (8 atoms, 8×8×8 k-mesh, 14×14×14 k-mesh for the density of states): 32 s on 4 vCPUs (AMD EPYC)."]}}